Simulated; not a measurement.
{"formula": "BaPt2Ga2", "space_group": "P2_1/c", "property": "vacancy", "of": {"defect": "Ga vacancy", "site": ["Ga", "4e", 0.4414, 0.6536, 0.1914], "charge": 0}, "method": {"name": "r²SCAN supercell, relaxed in a fixed cell", "program": "dft", "known_error": "In 25 pure metals the vacancy's energy was 0.3 eV from the measured one on average and up to 1.1 eV off; no alloy or metallic compound was checked, and of magnetic compounds only two oxides, whose O vacancies were 0.3 and 0.9 eV too high."}, "notes": ["It is in a supercell of 60 atoms that repeats every 10.5 Å.", "In the compound the chemical potential of Ga is at most its element's, and wherever it is lower, the vacancy costs less by as much.", "An element's sites are numbered in the order in which the structure lists them.", "The values leave out spin–orbit coupling."], "caution": "The crystal's structure or ground state is in some doubt; see the notes after the results.", "values": {"formation_energy_with_its_atom_put_in_its_element_eV": 2.08, "the_same_with_no_atom_moved_eV": 2.43, "element_as": "α-Ga (space group Cmce)", "change_of_net_moment_muB": 0.0}, "structure": {"cell": {"a": 8.483, "b": 6.612, "c": 8.208, "beta": 95.76}, "sites": [["Ba", "4e", 0.2333, 0.1097, 0.0007], ["Pt", "4e", 0.145, 0.6711, 0.1747], ["Pt", "4e", 0.3727, 0.5981, 0.8936], ["Ga", "4e", 0.074, 0.5755, 0.8741], ["Ga", "4e", 0.4414, 0.6536, 0.1914]], "relaxed_in": "r²SCAN", "starting_structure": "a calculated one from the Materials Project"}, "ground_state": {"method": "r²SCAN", "program": "dft", "energy_above_hull_meV_per_atom": 0, "magnetic_order": "none"}, "notes_on_the_results": {"notes": ["Of the sites that DFT relaxed, the cheapest is Ga2.", "Relaxing moves the nearest atoms: 4 Pt by 0.01 to 0.27 Å inwards.", "A learned potential (PET-OMat) gave DFT its first guesses, and found no other low minimum by pushing the atoms around this vacancy. Also relaxed: Ga1 from a pushed guess, 0.12 eV higher (its largest move is Pt's 1.70 Å and its shortest new contact is Pt–Pt at 2.77 Å); Ga1 from its first guess, 0.34 eV higher (its largest move is Pt's 0.32 Å). Part of that comparison is only on the relaxation's coarser k-points.", "The remaining notes are on the crystal's structure and ground state.", "Learned potentials relaxed some other structures of this formula and put them higher, and DFT didn't calculate them, so one may still be lower."]}, "run_times": {"this_property": ["The learned potential PET-OMat, relaxations of a supercell with a vacancy (59 atoms, 2 defect positions): 63 s on 16 vCPUs (AMD EPYC).", "r²SCAN relaxation in a fixed cell, 5 runs (12 k-points): from 73 s (59 atoms, 5 steps) to 1.9 min (59 atoms, 8 steps) on 16 vCPUs (AMD EPYC), summing to 7.2 min.", "r²SCAN single point, 13 runs: from 46 s (59 atoms, 12 k-points) to 7.2 min (59 atoms, 120 k-points) on 16 vCPUs (AMD EPYC), summing to 28 min.", "r²SCAN single point (20 atoms, 36 k-points): 52 s on 4 vCPUs (AMD EPYC).", "Together these used 9.7 vCPU-hours.", "Its runs, timed or not, include those on the perfect crystal, but not any shared ones behind its element's energy."]}}